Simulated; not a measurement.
{"material": "amorphous Si₂N₂O", "defect": "Bi in place of Si", "method": "These results are calculated by density functional theory, in the hybrid HSE06 unless a key names another functional. The film is modelled by 6 periodic cells, with no surface, which were chosen from 32 for a low energy, a wide gap and few dangling bonds. First the learned potential PET-MAD-S 1.6 quenched 1 from the melt at about 60 K/ps, with springs to keep hot anions from pairing; learned NEP potentials quenched 5 from the melt at about 4 K/ps and a chosen density, with springs against gas molecules, and the learned PET-MAD-S 1.6 annealed those. r²SCAN then aged each by keeping whichever of over 100 local disturbances lowered it, and r²SCAN+rVV10 relaxed it to zero stress. Plain r²SCAN then relaxed its atoms once more. Each site is a random Si atom of a cell. The film only relaxes about the defect, and isn't melted or annealed with it, so an impurity that was there during growth may be bonded otherwise. Our plane-wave PAW DFT code relaxed each charge at fixed volume and spin, first in r²SCAN (500 eV) from distorted starts and from the neighbouring charges' structures, and then in HSE06 (450 eV) from the best of those, at the k-point (¼, ¼, ¼), with Γ too for the band edges. Spin–orbit coupling and zero-point motion are left out. Charged cells have Kumagai and Oba's correction, and vertical levels that of Gake et al., both in our own code, with the film's dielectric constants from perturbation theory in r²SCAN, at Γ in one to three of its cells.", "known_error": "In our tests, mostly on vacancies, H and main-group guests in oxides and nitrides, a site's thermodynamic level in HSE06 moved by 0.05 eV in VASP at the same structures (root mean square), by 0.2 in a cell four times as large, and by 0.2 with 60% more starts, which moved a mean of six sites by 0.1. Most hardly moved, and a few by 1 eV or more. Those starts moved HSE06's vertical levels by 0.4 eV, and formation energies in both HSE06 and r²SCAN by 0.2, apart from two sites in Si₃N₄. Where we compared them, HSE06's gaps of such cells lay from about 1.5 eV under measured ones (SiO₂ and AlN) to about 1 over (Nb₂O₅), so whether a level near an edge is in a real film's gap isn't settled.", "check_against_measurements": "We found no measured level of an identified defect in an amorphous nitride. In HSE06, eleven vertical levels in amorphous oxides were 0.9 eV from measured absorption, photoemission and detrapping energies (root mean square), which misses our bar of 0.6, though an absorption also has the attraction that these leave out. The error in a change was 1.2 eV, against 2.1 for predicting none. HSE06's thermodynamic levels in two silicate glasses failed against redox potentials in melts: under 80% of pairs were in order, and changes were worse than predicting none. A melt compensates each charge and these cells don't, and the errors follow the defect's charge, by about 1 eV for each unit.", "definitions": "A level is the Fermi level at which two relaxed charges are equal in energy, whatever barrier lies between them. A vertical level keeps the atoms of its first charge, and has no attraction between electron and hole. Each method's edges are its own highest filled and lowest empty levels of the same cell with nothing added. They can be tail states, and they and the film's own traps can lie on the miscoordinated atoms that a fast quench leaves. U is the level at which a charge gains an electron less that at which it loses one. It is given only at sites where every carrier is on or beside the defect, and the spin on the Bi changes in both steps with no bond between anions made or broken, so its mean needn't be the difference of the mean levels. A carrier counts as spread if under about half of it lies in a sphere of 15 atoms' volume. So small a cell can't hold a shallow, hydrogen-like state. A state with no unpaired electron is spin-restricted. Each method has its own state of each charge, which is the lowest that it found, except that one with a spread carrier has to be 0.7 eV lower to count, and one with a carrier trapped elsewhere 0.5 eV. Charges that weren't tried can be lower, as the film itself can trap further carriers. A bond is any contact within 0.45 Å of the covalent radii's sum that no third atom bridges at over 80°. Formation energies have the Fermi level at the method's own valence edge, and exchange atoms with rhombohedral Bi and Si. They leave out what the glass itself gained, where undoing the defect shows a gain. If the Bi held all the change, its formal valence would be the charge plus 4. An atom's spin or share is that in its Voronoi cell.", "charges_tried": ["+1", "0", "−1", "−2"], "site": "1 of 6", "place_angstrom": [3.29, 2.1, 8.67], "bonds_of_the_Si_that_was_there_in_r2scan": "O at 1.61, N at 1.71, N at 1.71, N at 1.71 Å", "the_host_cells_atoms_by_number_of_bonds_in_r2scan": {"N": {"3": 44}, "O": {"2": 22}, "Si": {"4": 44}}, "structure_before_relaxing_made_from_the_r2scan_host": {"lattice_angstrom": [[11.022, -0.137, 0.061], [-0.137, 10.921, 0.035], [0.061, 0.035, 10.791]], "positions_angstrom": {"N1": [3.45, 0.89, 3.95], "N2": [7.99, 3.3, 9.17], "N3": [1.53, 9.65, 4.34], "N4": [6.12, 5.06, 7.89], "N5": [3.49, 0.44, 9.02], "N6": [10.26, 2.83, 3.14], "N7": [5.55, 7.4, 6.23], "N8": [6.37, 1.04, 4.39], "N9": [5.03, 4.61, 10.49], "N10": [3.64, 9.05, 10.58], "N11": [4.93, 0.68, 6.58], "N12": [4.88, 2.7, 8.5], "N13": [4.54, 2.79, 2.05], "N14": [6.62, 2.12, 0.44], "N15": [1.38, 8.79, 1.58], "N16": [0.16, 9.2, 6.72], "N17": [6.08, 4.74, 2.17], "N18": [4.64, 6.94, 9.14], "N19": [0.5, 1.02, 10.42], "N20": [4.67, 9.4, 4.94], "N21": [1.73, 7.89, 9.53], "N22": [10.86, 1.03, 7.78], "N23": [0.22, 6.28, 5.93], "N24": [6.95, 2.76, 6.6], "N25": [2.53, 2.38, 7.16], "N26": [7.3, 9.43, 4.46], "N27": [10.36, 9.59, 9.31], "N28": [8.84, 5.11, 7.34], "N29": [10.56, 7.89, 3.03], "N30": [3.05, 0.75, 0.91], "N31": [2.53, 7.8, 6.18], "N32": [8.3, 6.75, 2.13], "N33": [10.37, 7.36, 0.24], "N34": [9.1, 0.98, 10.05], "N35": [9.21, 7.87, 5.26], "N36": [0.75, 1.43, 5.12], "N37": [8.6, 5.72, 10.04], "N38": [2.05, 6.96, 3.7], "N39": [0.64, 3.85, 7.04], "N40": [9.26, 0.19, 4.24], "N41": [9.79, 4.44, 0.94], "N42": [3.1, 6.57, 0.95], "N43": [4.09, 9.12, 7.78], "N44": [10.11, 7.2, 8.21], "O45": [8.88, 10.09, 6.84], "O46": [9.87, 9.85, 1.2], "O47": [10.54, 3.34, 9.5], "O48": [2.37, 10.61, 6.56], "O49": [6.84, 0.93, 8.58], "O50": [6.06, 7.17, 3.55], "O51": [3.49, 4.93, 3.18], "O52": [5.25, 3.57, 4.64], "O53": [3.29, 4.76, 8.22], "O54": [2.64, 5.07, 5.75], "O55": [0.96, 5.16, 2.22], "O56": [7.74, 3.3, 3.99], "O57": [2.48, 2.73, 9.91], "O58": [1.22, 2.88, 1.32], "O59": [0.76, 0.7, 2.84], "O60": [7.61, 0.08, 2.02], "O61": [5.17, 0.2, 2.26], "O62": [9.73, 3.52, 5.61], "O63": [5.55, 10.76, 10.72], "O64": [5.86, 6.99, 0.84], "O65": [9.43, 5.41, 3.97], "O66": [7.38, 7.38, 8.23], "Si67": [5.92, 6.76, 7.84], "Si68": [9.25, 3.81, 4.11], "Si69": [10.39, 4.69, 6.56], "Si70": [5.65, 3.52, 0.91], "Si71": [5.9, 1.73, 7.52], "Si72": [6.59, 2.67, 4.93], "Si73": [6.59, 6.4, 2.18], "Si74": [6.31, 0.56, 1.16], "Si75": [4.82, 4.06, 3.15], "Si76": [1.79, 0.45, 4.12], "Si77": [10.37, 7.54, 6.53], "Si78": [-0.01, 8.1, 9.4], "Si79": [3.89, 10.71, 10.58], "Si80": [7.62, 0.06, 3.66], "Si81": [8.79, 9.6, 5.28], "Si82": [3.92, 1.23, 2.32], "Si83": [9.26, 6.14, 0.75], "Si84": [4.81, 4.37, 8.78], "Si85": [4.87, 0.24, 4.88], "Si86": [9.22, 4.12, 10.12], "Si87": [6.03, 8.3, 4.73], "Si88": [10.08, 10.69, 10.61], "Si89": [1.87, 6.44, 5.35], "Si90": [4.15, 8.36, 6.25], "Si91": [1.65, 9.28, 5.99], "Si92": [9.28, 7.0, 3.66], "Si93": [0.86, 2.12, 6.69], "Si94": [7.5, 4.04, 7.65], "Si95": [10.61, 1.26, 3.86], "Si96": [2.34, 4.12, 7.06], "Si97": [3.67, 10.72, 7.55], "Si98": [4.69, 6.29, 10.82], "Si99": [10.53, 1.73, 9.34], "Si100": [10.69, 8.48, 1.47], "Si101": [2.33, 8.04, 0.41], "Si102": [8.66, 6.42, 8.5], "Si103": [7.6, 1.76, 9.76], "Si104": [0.05, 3.86, 1.82], "Si105": [10.28, 10.24, 7.7], "Si106": [1.23, 8.39, 3.25], "Si107": [1.76, 1.75, 0.3], "Si108": [2.42, 5.86, 2.42], "Si109": [3.47, 8.23, 9.07], "Bi110": [3.29, 2.1, 8.67]}}, "gap_in_hse06_ev": 5.14, "gap_in_r2scan_ev": 4.16, "levels": [{"charges": "+1/0", "above_valence_edge_in_hse06_ev": 1.22, "below_conduction_edge_in_hse06_ev": 3.92, "above_valence_edge_in_r2scan_ev": 0.36, "notes_on_hse06": ["Here the spin changes on the atoms beside the Bi, and hardly on the Bi itself."]}, {"charges": "0/−1", "above_valence_edge_in_hse06_ev": 0.92, "below_conduction_edge_in_hse06_ev": 4.22, "above_valence_edge_in_r2scan_ev": 0.38, "notes_on_hse06": ["Here the spin changes on the atoms beside the Bi, and hardly on the Bi itself."]}, {"charges": "−1/−2", "above_valence_edge_in_hse06_ev": 4.54, "below_conduction_edge_in_hse06_ev": 0.6, "above_valence_edge_in_r2scan_ev": 3.76}, {"charges": "+1/−1", "above_valence_edge_in_hse06_ev": 1.07, "below_conduction_edge_in_hse06_ev": 4.07, "above_valence_edge_in_r2scan_ev": 0.37}], "vertical_levels": [{"from_charge": "+1", "to_charge": "0", "above_valence_edge_in_hse06_ev": 3.91, "below_conduction_edge_in_hse06_ev": 1.23}, {"from_charge": "0", "to_charge": "−1", "above_valence_edge_in_hse06_ev": 2.01, "below_conduction_edge_in_hse06_ev": 3.12}, {"from_charge": "−1", "to_charge": "−2", "above_valence_edge_in_hse06_ev": 5.64, "below_conduction_edge_in_hse06_ev": -0.5, "notes_on_hse06": ["Here it lies within the conduction band."]}, {"from_charge": "−2", "to_charge": "−1", "above_valence_edge_in_hse06_ev": 3.33, "below_conduction_edge_in_hse06_ev": 1.8}], "states_in_hse06": [{"charge": "+1", "unpaired_electrons": 0, "lowest_of_the_charges_tried_at_fermi_levels": "below 1.07 eV", "formation_energy_in_r2scan_ev": 7.02, "correction_included_in_hse06_ev": 0.46, "bonds_of_the_added_Bi": "N at 2.09, N at 2.28, N at 2.33 Å", "new_bonds_between_anions": ["N12–N25 at 1.47 Å"], "other_minima": [{"uncorrected_energy_over_this_in_hse06_ev": 0.76, "unpaired_electrons": 2, "carriers": "some trapped elsewhere in the film"}], "unpaired_electrons_tried_in_either_method": [0, 2], "starts": {"HSE06": 2, "r²SCAN": 21}, "largest_force_ev_per_angstrom": 0.038, "relaxed_positions_of_atoms_that_moved_over_0.15_angstrom": {"N1": [3.69, 0.99, 4.22], "N3": [1.55, 9.86, 4.21], "N12": [4.52, 2.9, 8.12], "N22": [10.75, 1.09, 7.68], "N25": [3.29, 2.7, 7.33], "N31": [2.51, 7.94, 6.08], "N36": [0.62, 1.41, 4.93], "N39": [0.83, 3.77, 6.98], "O46": [9.66, 9.68, 1.02], "O49": [6.58, 1.12, 8.76], "O51": [3.56, 5.06, 3.25], "O53": [3.18, 5.01, 8.31], "O54": [2.73, 5.2, 5.76], "O56": [7.83, 3.35, 4.17], "O57": [2.1, 1.67, 13.59], "O58": [1.0, 2.86, 0.96], "O59": [0.08, 0.58, 2.22], "O61": [5.07, 0.35, 2.34], "O62": [9.97, 3.34, 5.69], "O65": [9.55, 5.36, 4.08], "Si69": [10.54, 4.72, 6.63], "Si76": [2.04, 0.69, 4.23], "Si82": [3.74, 1.34, 2.44], "Si84": [4.74, 4.57, 8.74], "Si85": [5.0, 0.23, 4.98], "Si88": [9.98, 10.6, 10.51], "Si91": [1.65, 9.42, 5.87], "Si93": [0.18, 2.28, 6.33], "Si95": [10.49, 1.14, 3.62], "Si96": [2.51, 4.21, 7.04], "Si107": [1.25, 1.23, 1.21], "Bi110": [2.73, 2.33, 9.51]}}, {"charge": "0", "unpaired_electrons": 1, "carriers": "on or beside the defect", "formation_energy_in_r2scan_ev": 7.38, "bonds_of_the_added_Bi": "N at 2.07, N at 2.19, N at 2.41 Å", "atoms_with_most_spin": [{"atom": "N25", "spin": 0.75, "from_the_added_atom_angstrom": 2.4, "bonds": "Si at 1.77, Si at 1.80, Bi at 2.41 Å"}, {"atom": "N39", "spin": 0.12, "from_the_added_atom_angstrom": 3.6, "bonds": "Si at 1.72, Si at 1.73, Si at 1.80 Å"}], "unpaired_electrons_tried_in_either_method": [1], "starts": {"HSE06": 1, "r²SCAN": 27}, "largest_force_ev_per_angstrom": 0.031, "relaxed_positions_of_atoms_that_moved_over_0.15_angstrom": {"N1": [3.69, 0.96, 4.22], "N3": [1.56, 9.84, 4.2], "N5": [3.41, 0.3, 9.12], "N8": [6.46, 1.03, 4.51], "N19": [0.51, 0.87, 10.48], "N36": [0.68, 1.41, 4.98], "O46": [9.64, 9.67, 1.05], "O57": [2.15, 1.7, 13.59], "O58": [0.99, 2.87, 0.97], "O59": [0.12, 0.6, 2.32], "O61": [5.09, 0.34, 2.33], "Si76": [2.04, 0.68, 4.19], "Si82": [3.78, 1.34, 2.44], "Si85": [5.0, 0.23, 5.02], "Si91": [1.65, 9.39, 5.86], "Si93": [0.75, 2.11, 6.55], "Si95": [10.5, 1.19, 3.7], "Si107": [1.26, 1.24, 1.22], "Bi110": [2.9, 2.29, 9.43]}}, {"charge": "−1", "unpaired_electrons": 0, "carriers": "on or beside the defect", "lowest_of_the_charges_tried_at_fermi_levels": "above 1.07 eV and below 4.54 eV", "formation_energy_in_r2scan_ev": 7.76, "correction_included_in_hse06_ev": 0.01, "bonds_of_the_added_Bi": "N at 2.08, N at 2.19, N at 2.26 Å", "unpaired_electrons_tried_in_either_method": [0, 2], "starts": {"HSE06": 1, "r²SCAN": 34}, "largest_force_ev_per_angstrom": 0.022, "relaxed_positions_of_atoms_that_moved_over_0.15_angstrom": {"N1": [3.71, 0.93, 4.23], "N3": [1.56, 9.84, 4.21], "N5": [3.4, 0.3, 9.12], "N8": [6.47, 1.02, 4.51], "N11": [4.99, 0.63, 6.71], "N19": [0.51, 0.86, 10.52], "O46": [9.65, 9.67, 1.07], "O57": [2.16, 1.73, 13.62], "O58": [0.99, 2.87, 0.99], "O59": [0.14, 0.61, 2.35], "O61": [5.12, 0.34, 2.34], "Si76": [2.05, 0.7, 4.23], "Si82": [3.78, 1.32, 2.45], "Si85": [5.01, 0.22, 5.03], "Si91": [1.65, 9.37, 5.86], "Si95": [10.53, 1.21, 3.74], "Si107": [1.28, 1.25, 1.25], "Bi110": [2.85, 2.3, 9.26]}}, {"charge": "−2", "unpaired_electrons": 1, "carriers": "on or beside the defect", "lowest_of_the_charges_tried_at_fermi_levels": "above 4.54 eV", "formation_energy_in_r2scan_ev": 11.52, "correction_included_in_hse06_ev": 0.51, "bonds_of_the_added_Bi": "N at 2.12, N at 2.38, N at 2.45, Si at 2.94 Å", "atoms_with_most_spin": [{"atom": "Bi110", "spin": 0.37}, {"atom": "Si99", "spin": 0.17, "from_the_added_atom_angstrom": 2.9, "bonds": "O at 1.64, N at 1.77, N at 1.80, N at 1.85, Bi at 2.94 Å"}], "unpaired_electrons_tried_in_either_method": [1], "starts": {"HSE06": 1, "r²SCAN": 30}, "largest_force_ev_per_angstrom": 0.034, "relaxed_positions_of_atoms_that_moved_over_0.15_angstrom": {"N1": [3.72, 0.93, 4.23], "N3": [1.56, 9.83, 4.22], "N5": [3.34, 0.35, 9.14], "N8": [6.48, 1.02, 4.51], "N11": [5.0, 0.63, 6.72], "N12": [4.98, 2.67, 8.63], "N19": [0.53, 0.77, 10.59], "N25": [2.57, 2.37, 6.99], "N30": [2.97, 0.64, 1.02], "O46": [9.61, 9.66, 1.07], "O57": [2.16, 1.75, 13.65], "O58": [0.96, 2.83, 1.0], "O59": [0.15, 0.58, 2.4], "O61": [5.14, 0.36, 2.35], "Si76": [2.06, 0.7, 4.24], "Si82": [3.78, 1.32, 2.46], "Si85": [5.02, 0.22, 5.05], "Si97": [3.59, 10.84, 7.63], "Si99": [10.8, 1.69, 9.45], "Si107": [1.28, 1.2, 1.29], "Bi110": [2.67, 2.35, 9.37]}}]}